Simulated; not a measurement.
{"formula": "Y2CrFe", "space_group": "R3m", "property": "Bader charges", "method": {"name": "r²SCAN, with Bader's analysis of the density", "program": "our DFT code", "known_error": "In our tests on over 100 crystals, our DFT code's and VASP's mean charges of an element differed by 0.01 e in the median, and by about 0.3 e at most, in perchlorates, where our DFT code's match a calculation with all the electrons."}, "notes": ["A Bader charge is not an oxidation state: in a salt it's usually smaller, and in an alloy it also counts how the atoms share the space.", "Our own script averages the atoms' charges, and gives any maximum of the density on a bond between two like atoms of a non-metal or metalloid to those atoms.", "Electrons between the atoms, as in an electride, count as an atom's unless the density has a maximum there.", "The remaining notes are on the crystal's structure and ground state.", "r²SCAN puts the magnetic metals Cr, Fe and Co too low in energy beside many of their compounds, so one that has been made can seem unstable, most of all where that element is among its competing phases.", "r²SCAN can give a metal moments that are too large, or that the real one lacks, and can choose the wrong order."], "caution": "The crystal's structure or ground state is in some doubt; see the notes after the results.", "values": {"mean_charges_e": {"Y": 1.07, "Cr": -0.64, "Fe": -1.49}, "mean_basin_volumes_Å3": {"Y": 25.2, "Cr": 22.1, "Fe": 24.7}}, "structure": {"cell": {"a": 3.938, "c": 21.709}, "sites": [["Y", "3a", 0, 0, 0], ["Y", "3a", 0, 0, 0.1954], ["Cr", "3a", 0, 0, 0.4269], ["Fe", "3a", 0, 0, 0.7733]], "relaxed_in": "r²SCAN", "starting_structure": "a calculated one from the Alexandria database"}, "ground_state": {"method": "r²SCAN", "program": "our DFT code", "energy_above_hull_meV_per_atom": 227, "magnetic_order": "antiferromagnetic", "kind_of_order_is_decided_in_this_method": false}, "notes_on_the_results": {"notes": ["The remaining notes are on the crystal's structure and ground state.", "The magnetic order is undecided, since the lowest states are too close to rank with confidence."]}, "run_times": {"this_property": ["Our DFT code, r²SCAN single point with Bader charges (8 atoms, 1,323 k-points, spin-polarised): 64 s on 16 vCPUs (Intel Xeon)."]}}